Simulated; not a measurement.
{"formula": "SrO", "space_group": "Fm-3m", "property": "relaxed structure and ground state", "method": {"name": "rVV10", "program": "VASP 6.6.1", "in_general": "The crystal is relaxed with density functional theory in VASP, a plane-wave PAW code, using rVV10, a nonlocal van der Waals functional, with spin. DFT starts from a learned potential's guess (PET-MAD or PET-OMat) where that lies near the starting structure, and from the starting structure too where the guess goes far. A few collinear magnetic orders are tried wherever a moment survives, and the relaxation keeps the starting symmetry unless such an order lowers it. All this is at 0 K, for perfectly ordered crystals, without zero-point energy, spin–orbit coupling or a Hubbard U. VASP gives the energies, forces and stresses, and our own optimiser moves the atoms and the cell, with the stress corrected for the finite cutoff."}, "values": {"volume_Å3_per_atom": 17.54, "density_g_per_cm3": 4.9, "formation_energy_eV_per_atom": -2.975, "band_gap_eV": 3.25, "least_direct_gap_eV": 3.34, "magnetic_order": "none"}, "structure": {"cell": {"a": 5.197}, "sites": [["Sr", "4a", 0, 0, 0], ["O", "4b", 0.5, 0.5, 0.5]], "relaxed_in": "rVV10", "starting_structure": "a measured one from the Crystallography Open Database", "before_relaxation": {"space_group": "Fm-3m", "cell": {"a": 5.143}, "sites": [["Sr", "4a", 0, 0, 0], ["O", "4b", 0.5, 0.5, 0.5]]}}, "measured": ["Measured at 298 K: a = 5.161 Å (Verbraeken et al., Journal of Materials Chemistry, 2009; COD 7200689). The relaxed volume is 2.1% larger.", "The calculation began from the structure of COD 7102430 (Hayward, Chemical Communications, 2004, doi:10.1039/b312792c)."], "notes_on_the_results": {"notes": ["Relaxed SrO: space group Fm-3m, 2 atoms in the primitive cell, 17.54 Å³ per atom, 4.90 g/cm³", "Neighbours: Sr has 6 O at 2.60 Å [SrO₆ octahedron]. O has 6 Sr at 2.60 Å. The shortest Sr–Sr distance is 3.67 Å.", "Formation energy: −2.975 eV per atom, from fcc Sr (space group Fm-3m) and O₂ molecules.", "Magnetism: no moments survive from a start with parallel spins.", "Band gap (rVV10): 3.25 eV, indirect, from Γ to X. The least direct gap is 3.34 eV, at X."]}, "run_times": {"this_calculation": ["VASP, rVV10 single point, 2 runs (2 atoms): 10 s (8×8×8 k-mesh) and 12 s (5×5×5 k-mesh, spin-polarised, light settings) on 16 vCPUs (AMD EPYC).", "The learned potential PET-OMat, finite-difference Hessian to precondition DFT's relaxation (2 atoms): 9 s on 4 vCPUs (AMD EPYC).", "VASP, rVV10 relaxation (2 atoms, 5×5×5 k-mesh, 3 steps): 17 s on 16 vCPUs (AMD EPYC).", "VASP, rVV10 single point with band energies (2 atoms, 6×6×6 k-mesh, bands at 91 k-points): 21 s on 16 vCPUs (AMD EPYC).", "Together these used 17 vCPU-minutes."]}}